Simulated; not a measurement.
{"formula": "Si2.222Te0.778N4", "space_group": "P1", "property": "random alloy", "of": {"alloy": "(Si1-xTex)3N4", "x": 0.259}, "method": {"name": "r²SCAN on a special quasirandom cell of 126 atoms, at 0 K and without the entropy of mixing; the gap is HSE06's without spin–orbit coupling, self-consistent on one k-point, plus what a dense mesh adds in the end members, and with degenerate band edges averaged", "program": "The DFT code, and icet 4.0 for the arrangement", "known_error": "In our tests on 150 semiconductors to which it gave 1 to 4 eV, HSE06 missed the measured gap by 0.3 eV on average, and was up to about 1 eV too narrow in ionic ones."}, "notes": ["The distances are means over each shared site's 3 or 4 nearest atoms in the structure that is given, and leave out any bond that the cell has formed since.", "Te is spread evenly over 6 kinds of site, though real atoms may prefer one.", "The formation energy is relative to diamond Si, trigonal Te and N₂ molecules.", "Coordinates of k are in the reciprocal axes of the conventional cell."], "caution": "Some of these results are doubtful; see the notes after them.", "values": {"band_gap_eV": 1.87, "band_gap_with_spin_orbit_eV": 1.85, "gap_type": null, "bowing_at_this_x_eV": null, "end_members_gaps_in_this_structure_eV": {"Si3N4": 5.77}, "mixing_energy_meV_per_atom": 146.3, "interaction_parameter_eV_per_shared_site": 1.778, "formation_energy_eV_per_atom": -0.517, "density_g_per_cm3": 4.27, "volume_Å3_per_atom": 12.11, "volume_above_vegards_law_percent": 1.2, "mean_lengths_of_the_given_structures_bonds_Å": {"Si–N": 1.77, "Te–N": 2.25}}, "structure": {"cell": {"a": 3.192, "b": 7.833, "c": 7.833, "alpha": 120, "beta": 90, "gamma": 90}, "sites": [[{"Si": 0.741, "Te": 0.259}, "1a", 0, 0, 0], [{"Si": 0.741, "Te": 0.259}, "1a", 0, 0.0587, 0.4255], [{"Si": 0.741, "Te": 0.259}, "1a", 0, 0.4255, 0.3669], [{"Si": 0.741, "Te": 0.259}, "1a", 0.5, 0.2306, 0.8281], [{"Si": 0.741, "Te": 0.259}, "1a", 0.5, 0.5975, 0.7694], [{"Si": 0.741, "Te": 0.259}, "1a", 0.5, 0.6561, 0.195], ["N", "1a", 0, 0.1572, 0.899], ["N", "1a", 0, 0.1614, 0.2641], ["N", "1a", 0, 0.5266, 0.6251], ["N", "1a", 0, 0.8004, 0.2683], ["N", "1a", 0.4167, 0.1296, 0.5698], ["N", "1a", 0.5, 0.4947, 0.9308], ["N", "1a", 0.5, 0.4989, 0.296], ["N", "1a", 0.5, 0.8557, 0.9266]], "relaxed_in": "r²SCAN", "starting_structure": "one between the relaxed Si3N4 and N4Te3, both begun in the structure of Si3N4, which is a measured one from the Crystallography Open Database"}, "ground_state": {"method": "r²SCAN", "program": "dft", "energy_above_hull_meV_per_atom": 436}, "notes_on_the_results": {"notes": ["The cell didn't keep the structure that is given, since its atoms moved up to 2.0 Å from their sites and the atoms of one kind of site moved 0.86 Å together, so its values are those of a distorted form.", "The valence top has only 13% of its weight near k = (0, 0, 0.17) and the conduction bottom has only 13% of its weight near k = (0.5, 0, 0.44), unlike an end member's, so the gap counts as neither direct nor indirect. It may be narrower in a larger cell.", "The gap with spin–orbit coupling is HSE06's, less the 0.02 eV that the coupling takes from r²SCAN's gap in this cell.", "The bowing has no value, since the end members' structures differ too much. Taken as they stand, the gaps would give 16.98 eV.", "That figure is of the gap from near k = (0, 0, 0.17) to near k = (0.5, 0, 0.44), which is 6.13 eV in Si3N4 and 2.27 in N4Te3.", "In the form that it relaxes to, N4Te3 has a gap of 1.10 eV.", "N4Te3 keeps this space group, but differs much from Si3N4 in its atoms' places or its cell's shape, and the mixing energy and Vegard's law are taken from that form.", "By a learned potential, N4Te3 would distort in this structure and gain 124 meV per atom. Its energy and volume leave that out, while the alloy's cell was free to distort, so the mixing energy may be too low, and the departure from Vegard's law may be the distortion's.", "Among measured and predicted phases the hull is of Si3N4 (P6_3/m), solid N2 (Pa-3) and Te, and lies 290 meV per atom below those end members.", "The structure is the supercell's average, in Si3N4's symmetry, and the atoms lie up to 2.05 Å from its sites. A learned potential took the relaxation's first steps, and DFT finished it."]}, "run_times": {"this_property": ["r²SCAN single point, 2 runs (14 atoms): 7 s (72 k-points, spin-polarised) and 8 s (325 k-points) on 4 vCPUs (Intel Xeon).", "r²SCAN relaxation (14 atoms, 72 k-points, 4 steps): 6 s on 4 vCPUs (Intel Xeon).", "r²SCAN single point with band energies, 2 runs (14 atoms, 72 k-points): 5 s (bands at 9 k-points) and 15 s (bands at 65 k-points) on 4 vCPUs (Intel Xeon).", "The learned potential PET-MAD, first guess at the structure, which DFT may not use (14 atoms): 12 s on 4 vCPUs (AMD EPYC).", "r²SCAN single point, 5 runs (14 atoms): from 9 s (45 k-points, spin-polarised) to 17 s (72 k-points) on 4 vCPUs, summing to 64 s.", "r²SCAN relaxation, 3 runs: from 6 s (14 atoms, 112 k-points, 8 steps) to 2.4 min (126 atoms, 2×2×2 k-mesh, 15 steps) on 16 vCPUs (AMD EPYC), summing to 2.7 min.", "r²SCAN relaxation (14 atoms, 45 k-points, 2 steps): 6 s on 4 vCPUs (AMD EPYC).", "r²SCAN single point with band energies, 5 runs (14 atoms): from 7 s (9 k-points, bands at 7 k-points) to 18 s (45 k-points, bands at 55 k-points) on 4 vCPUs, summing to 52 s.", "r²SCAN single point with band energies (126 atoms, 1 k-point, bands at 13 k-points): 52 s on 16 vCPUs (AMD EPYC).", "The learned potential PET-MAD, relaxations of the shaken end members, with the choice of their supercell (126 atoms): 2.5 min on 4 vCPUs (AMD EPYC).", "HSE06 single point with band energies, 4 runs (14 atoms, bands at 7 k-points): from 13 s (63 k-points) to 35 s (96 k-points) on 16 vCPUs (AMD EPYC), summing to 98 s.", "icet and the learned potential PET-MAD, search for a special quasirandom structure, and its relaxation to start DFT from (126 atoms): 5.2 min on 4 vCPUs (AMD EPYC).", "r²SCAN+SOC single point with band energies, 2 runs (14 atoms, 9 k-points, bands at 7 k-points): 13 to 23 s each on 4 vCPUs (Intel Xeon).", "r²SCAN+SOC single point with band energies (126 atoms, 1 k-point, bands at 2 k-points): 1.9 min on 16 vCPUs (AMD EPYC).", "HSE06 single point with unfolded bands (126 atoms, 1 k-point, bands at 6 k-points): 28 min on 16 vCPUs (AMD EPYC).", "Together these used 10 vCPU-hours.", "Its runs, timed or not, include those on its pure end members."]}}